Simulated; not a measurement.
{"formula": "BiCuOSe", "space_group": "P4/nmm", "property": "the elastic constants, and the bulk, shear and Young's moduli", "method": {"name": "small strains, starting from the crystal as relaxed in r²SCAN", "program": "our DFT code", "run_in": "r²SCAN", "as_run": ["Our DFT code strained the relaxed crystal, in r²SCAN."], "in_general": "The cell is strained slightly along each independent direction, its atoms are relaxed, and the elastic constants are read from the stresses, in the ground state's own method and magnetic order. The moduli are Hill's means for a dense polycrystal at 0 K. They say how a perfect crystal gives at first, and nothing of when it yields or breaks. Our DFT code, VASP or ABINIT gives the forces and stresses, and our own scripts fit the constants to them. Outside our DFT code they also relax the atoms, and they correct VASP's stress for its cutoff."}, "notes": ["Our DFT code strained the relaxed crystal, in r²SCAN."], "values": {"bulk_modulus_in_GPa": 86, "shear_modulus_in_GPa": 33, "Young's_modulus_in_GPa": 88}, "structure": {"origin_choice": 2, "cell": {"a": 3.916, "c": 9.035}, "sites": [["Bi", "2c", 0.25, 0.25, 0.3612], ["Cu", "2a", 0.75, 0.25, 0], ["O", "2b", 0.75, 0.25, 0.5], ["Se", "2c", 0.25, 0.25, 0.8276]], "relaxed_in": "r²SCAN", "starting_structure": "a calculated one from the Materials Project"}, "notes_on_the_results": {"notes": ["Elastic constants in GPa (atoms relaxed under strains of about 1%, x along a and y in the plane of a and b): C₁₁ = 155, C₁₂ = 64.7, C₁₃ = 61.2, C₃₃ = 106, C₄₄ = 25.7, C₆₆ = 44.0.", "A polycrystal, by Hill's mean: bulk modulus 86.2 GPa, shear modulus 33.2 GPa, Young's modulus 88.4 GPa, Poisson's ratio 0.33."]}, "run_times": {"this_calculation": ["Our DFT code, r²SCAN relaxation in a fixed cell for the elastic constants, 5 runs (8 atoms, 384 k-points): from 6 s (1 step) to 48 s (5 steps) on 16 vCPUs, summing to 2.1 min.", "Our DFT code, r²SCAN single point for the elastic constants (8 atoms, 384 k-points): 10 s on 4 vCPUs (AMD EPYC).", "Together these used 34 vCPU-minutes."]}}